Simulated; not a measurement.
{"formula": "Ta4AuZnC2", "space_group": "P-6m2", "property": "relaxed structure and formation energy", "method": {"name": "r²SCAN", "program": "our DFT code", "known_error": "On alloys and other crystals with few anions or none in our tests, it missed measured formation enthalpies by 0.05 eV per atom and volumes by 1.5% on average. Its competing phases and elements may have used any of our builds. Put on one zero, their energies agreed within 0.13 meV per atom in nine of ten, but about one magnetic run in fifty ended in another state."}, "notes": ["A learned potential took the relaxation's first steps, and DFT finished it. No distortion of lower symmetry was looked for, except any that an order of spins or orbitals brings, so the crystal may be unstable against one.", "The values with spin–orbit coupling rest on a further run, with no atom moved. All the others leave it out. In our tests on six compounds, our DFT code and VASP differed by 0.01 eV per atom on average in the coupling's effect on the formation energy.", "The hull is built from a list of measured and predicted phases of these elements, in the same method. Most of those were relaxed by a learned potential and then loosely by DFT, which in a few left the potential's cell as it was.", "In our tests the cohesive energies of 22 transition metals missed by 0.4 eV per atom on average, and a compound carries its elements' errors in proportion.", "The states at the Fermi level are averaged over about 0.1 eV.", "A label such as Ta1 counts that element's sites, in the structure's order.", "Our list of phases has no other structure of this formula, so none was compared."], "structure": {"cell": {"a": 3.124, "c": 13.7}, "sites": [["Ta", "2g", 0, 0, 0.3406], ["Ta", "2h", "1/3", "2/3", 0.1644], ["Au", "1a", 0, 0, 0], ["Zn", "1d", "1/3", "2/3", 0.5], ["C", "2i", "2/3", "1/3", 0.2527]], "relaxed_in": "r²SCAN", "before_relaxation": {"source": "a calculated one from the Open Quantum Materials Database", "space_group": "P-6m2", "cell": {"a": 3.136, "c": 13.837}, "sites": [["Ta", "2g", 0, 0, 0.3398], ["Ta", "2h", "1/3", "2/3", 0.1647], ["Au", "1a", 0, 0, 0], ["Zn", "1d", "1/3", "2/3", 0.5], ["C", "2i", "2/3", "1/3", 0.2525]]}}, "values": {"formation_energy_eV_per_atom": -0.468, "energy_above_hull_meV_per_atom": 114, "cohesive_energy_eV_per_atom": 6.96, "band_gap_eV": 0.0, "states_at_fermi_level_per_eV_per_atom": 0.47, "unenhanced_sommerfeld_coefficient_mJ_per_K2_per_mol_of_atoms": 1.1, "density_g_per_cm3": 14.49, "volume_Å3_per_atom": 14.47, "magnetic_order": "none", "formation_energy_with_spin_orbit_eV_per_atom": -0.48, "band_gap_with_spin_orbit_eV": 0.0, "states_at_fermi_level_with_spin_orbit_per_eV_per_atom": 0.43, "dimensions_of_bonding": 3, "is_polar": false, "nearest_neighbours_Å": {"Ta–C": 2.17, "Ta–Zn": 2.83, "Ta–Au": 2.89}, "neighbours": {"Ta1": "3 C at 2.17 Å, 3 Zn at 2.83 Å and 9 Ta (3 at 3.01 and 6 at 3.12 Å)", "Ta2": "3 C at 2.17 Å, 3 Au at 2.89 Å and 9 Ta (3 at 3.01 and 6 at 3.12 Å)", "Au": "6 Ta at 2.89 Å and 6 Au at 3.12 Å [anticuboctahedron]", "Zn": "6 Ta at 2.83 Å and 6 Zn at 3.12 Å [anticuboctahedron]", "C": "6 Ta at 2.17 Å [CTa₆ octahedron]"}, "lowest_mixture_of_other_formulas": [{"formula": "Ta2C", "space_group": "P-3m1", "share_of_atoms": 0.75, "formation_energy_eV_per_atom": -0.698, "structure_is_from": "the Materials Project"}, {"formula": "AuZn", "space_group": "P2_13", "share_of_atoms": 0.25, "formation_energy_eV_per_atom": -0.232, "structure_is_by_analogy": true}], "energy_above_that_mixture_meV_per_atom": 114}, "notes_on_the_results": {"notes": ["Through its 3 C, each Ta shares edges with 3 Ta, and corners with 9 Ta (Ta–C–Ta 92 to 180°). That count leaves out Au and Zn.", "The formation energy is relative to bcc Ta, fcc Au, hcp Zn and graphite.", "The AuZn in the mixture lies 10 meV per atom below a measured form, which is in space group Pm-3m (COD 1510322).", "No lower state came from starting with parallel spins."]}, "run_times": {"relaxation_and_ground_state": ["The learned potential PET-MAD, first guess at the structure, which DFT may not use (8 atoms): 10 s on 4 vCPUs (AMD EPYC).", "Our DFT code, r²SCAN single point, 5 runs (8 atoms): from 10 s (363 k-points, light settings) to 27 s (1,024 k-points) on 4 vCPUs (Intel Xeon), summing to 87 s.", "Our DFT code, r²SCAN relaxation (8 atoms, 432 k-points, 4 steps): 20 s on 4 vCPUs (Intel Xeon).", "Our DFT code, r²SCAN single point with band energies (8 atoms, 507 k-points, bands at 164 k-points): 27 s on 4 vCPUs (Intel Xeon).", "Our DFT code, r²SCAN single point with density of states (8 atoms, 243 k-points, 1,944-point k-mesh for the density of states): 38 s on 4 vCPUs (Intel Xeon).", "Our DFT code, r²SCAN+SOC single point with density of states (8 atoms, 243 k-points, 1,944-point k-mesh for the density of states): 12 s on 16 vCPUs (AMD EPYC).", "Together these used 15 vCPU-minutes."]}}